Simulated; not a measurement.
{"formula": "CuAl2Br8", "space_group": "C2/m", "property": "refractive index and optical absorption", "method": {"name": "r²SCAN+rVV10 by independent particles, moved to HSE06's gap, without excitons, local fields, phonons or spin–orbit coupling", "program": "dft", "known_error": "We have no test on magnets, and in our tests on 54 other crystals with direct gaps over 1.2 eV, it missed the refractive index measured below the gap by 3% on average."}, "notes": ["The onsets share the error of HSE06's gap. In our tests on 44 magnetic insulators of 3d metals, HSE06 missed the measured gap, mostly an edge of absorption, by 0.7 eV on average, and was usually too wide.", "The remaining notes are on the crystal's structure and ground state.", "Without a U, the gap in r²SCAN+rVV10 of a compound with moments on an open d shell can be several times too narrow.", "r²SCAN+rVV10 can choose the wrong magnetic order, or give one to a crystal that really has none."], "caution": "Some of these results are doubtful; see the notes after them.", "values": {"refractive_index_at_long_wavelengths": 1.88, "electronic_permittivity": 3.52, "refractive_index_at_589_nm": 2.09, "refractive_index_at_589_nm_by_polarisation": {"at 35° from c": 1.97, "along b": 2.04, "at 38° from a": 2.23}, "birefringence_at_long_wavelengths": 0.166, "birefringence_at_589_nm": 0.263, "abbe_number": null, "onset_of_direct_absorption_at_1_per_μm_eV": 2.15, "onset_above_band_gap_eV": 0.05, "onset_of_direct_absorption_at_10_per_μm_eV": 2.7, "direct_absorption_at_589_nm_per_μm": 0, "efficiency_of_an_ideal_solar_cell_0.5_μm_thick_by_direct_absorption_percent": 18.1}, "structure": {"cell": {"a": 13.222, "b": 7.998, "c": 6.314, "beta": 92.77}, "sites": [["Cu", "2a", 0, 0, 0], ["Al", "4i", 0.1833, 0, 0.3764], ["Br", "4i", 0.1808, 0, 0.7369], ["Br", "4i", 0.3443, 0, 0.2721], ["Br", "8j", 0.0832, 0.2171, 0.2231]], "relaxed_in": "r²SCAN+rVV10", "starting_structure": "a calculated one from the Alexandria database"}, "ground_state": {"method": "r²SCAN+rVV10", "program": "dft", "energy_above_hull_meV_per_atom": 13, "magnetic_order": "antiferromagnetic", "kind_of_order_is_decided_in_this_method": false}, "notes_on_the_results": {"notes": ["Every transition is moved up by 1.20 eV, which makes the least direct gap 2.15 eV, as in HSE06. The band gap in HSE06 is 2.09 eV, and without phonons nothing is absorbed between the two.", "The transition across r²SCAN+rVV10's least direct gap is forbidden or nearly so: its Kane energy 2|p|²/m is under 0.01 eV. No transition at that point up to 3.0 eV higher has a mean Kane energy of 1 eV.", "The polarisations' onsets lie close together: their spread, from where one reaches 1 per μm to where all do, is 0.06 eV.", "Up to 9 eV, the mean ε₂, smoothed by 0.1 eV, has peaks of 1.4 at 2.8 eV, 0.97 at 3.9 eV and 0.55 at 5.6 eV.", "The mean index rises by 0.1805 from 656 to 486 nm, for an Abbe number of 6.1, which doesn't count, since the crystal absorbs at or near those wavelengths.", "Sunlight (AM1.5G) offers 12.6 mA/cm² above the band gap of 2.09 eV, of which a film 500 nm thick on a mirror, with no reflection at its front, absorbs 11.0 by direct transitions. With only the radiative loss of a perfect absorber with that gap, a film's efficiency would be 18.1%. That is as uncertain as the absorption near the edge.", "The shift exceeds the gap that it corrects, so the strength of the absorption near the edge is uncertain. Where that absorption is strong, the index is uncertain too, even at long wavelengths. In a magnet one shift for all transitions is crude, and those within an ion's own shell, which colour many such crystals, are missing. Local fields would lower the index and the absorption most for light polarised perpendicular to its chains.", "The remaining notes are on the crystal's structure and ground state.", "The crystal's relaxation moved far from the starting structure.", "The magnetic order is undecided, since the lowest states are too close to rank with confidence."]}, "run_times": {"this_property": ["HSE06 single point with band energies (22 atoms, 16 k-points, bands at 5 k-points, spin-polarised): 58 s on 32 vCPUs (Intel Xeon).", "r²SCAN+rVV10 single point with independent-particle optics (22 atoms, 60 k-points, 30-point k-mesh for the optics, 198 bands, k·p interpolation between the k-points, spin-polarised): 91 s on 16 vCPUs (Intel Xeon).", "r²SCAN+rVV10 single point with independent-particle optics (22 atoms, 60 k-points, 1 k-point for the optics, 35 empty bands, spin-polarised): 40 s on 16 vCPUs (Intel Xeon).", "Together these used 66 vCPU-minutes."]}}